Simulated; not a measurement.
{"formula": "ZnCoGe2O6", "space_group": "P-1", "property": "magnetic ordering temperature, exchange couplings and magnons", "method": {"name": "r²SCAN+U (U = 2.3 eV on Co) fit to collinear orders' energies, with a classical Monte Carlo", "program": "The DFT code and UppASD 6.0.2", "known_error": "On oxides and fluorides with a U it was mostly too low, and came within a quarter of the measured ordering temperature for 7 of 9 in our first test but only 1 of 11 in a second, where it gave 0.1 to 2 times the measured one, and it was far too high for a ferromagnetic iodide."}, "notes": ["The couplings are from the energies of collinear orders, with the relaxed crystal held. 13 runs were made, in cells of up to 80 atoms. The k-meshes have 12 to 24 points.", "The magnons are from linear spin-wave theory without anisotropy.", "The Curie–Weiss temperature is much rougher than an ordering temperature, and can have the wrong sign where couplings compete.", "A coupling's neighbours are the number of such pairs that an atom of its first site has, on average.", "With the same couplings, quantum spins S would have mean-field and Curie–Weiss temperatures (S + 1)/S times as large as these classical ones.", "With a U the couplings and magnons may still be too strong. Classical spins order too low, which can hide that in the temperature.", "The remaining notes are on the crystal's structure and ground state.", "In our tests on oxides, the gap in r²SCAN with a U missed measured ones by 0.5 eV on average, and was about as often too wide as too narrow.", "r²SCAN+U can choose the wrong magnetic order, or give one to a crystal that really has none.", "With a U, an order of the d orbitals can distort a crystal far more than it really does."], "caution": "Some of these results are doubtful; see the notes after them.", "values": {"neel_temperature_K": 13, "mean_field_temperature_K": 24, "curie_weiss_temperature_K": 10.0, "model_keeps_the_order": true, "magnon_bandwidth_meV": 7.1, "fastest_magnon_speed_km_per_s": 0.96, "slowest_magnon_speed_km_per_s": 0.58, "mean_spins_with_what_they_induce_μB": {"Co": 3.0}, "chief_couplings": [{"pair": "Co–Co", "distance_Å": 3.09, "neighbours": 1, "spins": "parallel", "J_meV": 3.09}, {"pair": "Co–Co", "distance_Å": 3.09, "neighbours": 1, "spins": "parallel", "J_meV": 1.32}, {"pair": "Co–Co", "distance_Å": 5.75, "neighbours": 1, "spins": "opposed", "J_meV": -0.85}, {"pair": "Co–Co", "distance_Å": 5.77, "neighbours": 1, "spins": "opposed", "J_meV": -0.87}, {"pair": "Co–Co", "distance_Å": 6.65, "neighbours": 2, "spins": "opposed", "J_meV": -0.05}]}, "structure": {"cell": {"a": 5.188, "b": 6.65, "c": 6.651, "alpha": 85.64, "beta": 81.08, "gamma": 80.69}, "sites": [["Zn", "2i", 0.2494, 0.264, 0.233], ["Co", "2i", 0.251, 0.9089, 0.5937], ["Ge", "2i", 0.2192, 0.7914, 0.1063], ["Ge", "2i", 0.2798, 0.3939, 0.707], ["O", "2i", 0.0829, 0.2928, 0.9261], ["O", "2i", 0.1114, 0.6276, 0.6393], ["O", "2i", 0.1356, 0.9724, 0.2916], ["O", "2i", 0.3643, 0.2063, 0.5279], ["O", "2i", 0.3862, 0.8597, 0.8732], ["O", "2i", 0.4184, 0.573, 0.2082]], "relaxed_in": "r²SCAN+U (U = 2.3 eV on Co)", "starting_structure": "a calculated one from the Materials Project"}, "ground_state": {"method": "r²SCAN+U", "program": "dft", "energy_above_hull_meV_per_atom": 38, "magnetic_order": "antiferromagnetic"}, "notes_on_the_results": {"notes": ["They are fitted to E = −Σ J e·e over pairs of unit vectors, so a positive J favours parallel spins. There are 7 couplings, out to 6.7 Å, which take in those of longer bonds. Of the couplings, 2 are too small to tell from none, and taken as none. The fit has no separate term for one bond within that reach, at 6.65 Å, so its coupling is either missing or taken in by others. The fit misses the energies by 0.03 meV per spin, where those energies span 6.1 meV per spin.", "All of one atom's couplings add up to: Co +6.23 meV. In such a sum each counts as positive where it favours this order. In the model, parallel spins lie 1.8 meV per spin above this order, with the structure held.", "In the model this order is stable against every small turn, so no spiral, canting or other order lies lower.", "The remaining notes are on the crystal's structure and ground state.", "The crystal's structure is within 0.1 Å of space group C2/c.", "The crystal's relaxation began in space group C2/c with 20 atoms in the primitive cell, and didn't keep that symmetry."]}, "run_times": {"this_property": ["r²SCAN+U single point, 13 runs (spin-polarised): from 15 s (40 atoms, 24 k-points) to 67 s (80 atoms, 18 k-points) on 16 vCPUs (AMD EPYC), summing to 8.3 min.", "UppASD, classical Heisenberg Monte Carlo temperature scan with the model's ground state and spin waves (4 spins and 12 couplings per cell, supercells of some thousands of spins): 26 s on 16 vCPUs (AMD EPYC).", "Together these used 2.3 vCPU-hours."]}}